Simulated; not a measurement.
{"formula": "Cs3MnF6", "space_group": "I4/mmm", "property": "band gap", "method": {"name": "HSE06, without phonons or spin–orbit coupling", "program": "dft", "known_error": "In our tests on 44 magnetic insulators of 3d metals, HSE06 missed the measured gap, mostly an edge of absorption, by 0.7 eV on average, and was usually too wide."}, "notes": ["The least direct gap is taken within one spin.", "HSE06's band edges were sought on its k-mesh, at points where the ground state's bands lie at or near their edges, and where its own levels pointed to a narrower gap. So a place that symmetry doesn't fix is usually taken from those bands, and is only rough.", "Excitations within a partly filled d shell can absorb light far below this gap.", "Coordinates of k are in the reciprocal axes of the conventional cell.", "The remaining notes are on the crystal's structure and ground state.", "r²SCAN+U can choose the wrong magnetic order, or give one to a crystal that really has none."], "caution": "The crystal's structure or ground state is in some doubt; see the notes after the results.", "structure": {"cell": {"a": 6.59, "c": 9.779}, "sites": [["Cs", "2a", 0, 0, 0], ["Cs", "4d", 0, 0.5, 0.25], ["Mn", "2b", 0, 0, 0.5], ["F", "4e", 0, 0, 0.2855], ["F", "8h", 0.2993, 0.2993, 0]], "relaxed_in": "r²SCAN+U (U = 1.7 eV on Mn)", "starting_structure": "a calculated one, made by putting other elements into a structure from the Materials Project or the Crystallography Open Database and relaxing it with the learned potential PET-OMat"}, "values": {"band_gap_eV": 3.47, "gap_type": "indirect", "valence_top_at": "zone-boundary point k = (0.5, 0, 0.5)", "conduction_bottom_at": "Γ", "least_direct_gap_eV": 3.55, "least_direct_gap_at": "near k = (0, 0, 0.51)", "sizes_of_the_largest_moments_within_atomic_spheres_μB": {"Mn": 3.31}}, "ground_state": {"method": "r²SCAN+U", "program": "dft", "energy_above_hull_meV_per_atom": 16, "band_gap_eV": 1.65, "magnetic_order": "ferromagnetic", "kind_of_order_is_decided_in_this_method": false}, "notes_on_the_results": {"notes": ["Both edges belong to the majority spin.", "The remaining notes are on the crystal's structure and ground state.", "Another structure of this formula, one built by analogy in space group P4/mnc, lies 8 meV per atom below the crystal.", "The magnetic order is undecided, since the lowest states are too close to rank with confidence."]}, "run_times": {"this_property": ["HSE06 single point with band energies (10 atoms, 75 k-points, bands at 7 k-points, spin-polarised): 34 s on 16 vCPUs (Intel Xeon)."]}}